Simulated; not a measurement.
{"formula": "ThFe4As12", "space_group": "Im-3", "property": "relaxed structure and formation energy", "method": {"name": "r²SCAN", "program": "our DFT code", "known_error": "On compounds other than oxides and halides in our tests, it missed measured formation enthalpies by 0.06 eV per atom and volumes by 1.6% on average. Its competing phases and elements may have used any of our builds. Put on one zero, their energies agreed within 0.13 meV per atom in nine of ten, but about one magnetic run in fifty ended in another state."}, "notes": ["A learned potential took the relaxation's first steps, and DFT finished it. No distortion of lower symmetry was looked for, except any that an order of spins or orbitals brings, so the crystal may be unstable against one.", "The values with spin–orbit coupling rest on a further run, with no atom moved. All the others leave it out. In our tests on ThN and ThTe, the coupling raised the formation energy by 0.01 eV per atom in our DFT code, but by 0.06 and 0.03 in VASP.", "The hull is built from a list of measured and predicted phases of these elements, in the same method. Most of those were relaxed by a learned potential and then loosely by DFT, which in a few left the potential's cell as it was.", "In our tests the cohesive energies of 22 transition metals missed by 0.4 eV per atom on average, and a compound carries its elements' errors in proportion.", "In our tests the cohesive energies of Th to Cm missed by up to 1 eV per atom.", "Our list of phases has no other structure of this formula, so none was compared.", "r²SCAN puts the magnetic metals Cr, Fe and Co too low in energy beside many of their compounds, so one that has been made can seem unstable, most of all where that element is among its competing phases. In our tests, the formation energies of CoSb, Co₂P, Zr₂Co, HfCo₂, FeGe, FeSi and Cr₃Si lay about 0.1 to 0.2 eV per atom above measured ones, but those of Pt's alloys with Cr or Fe (CrPt₃, FePt, FePt₃ and Fe₃Pt) lay about as far below.", "Thorium has no stable isotope, so this crystal is radioactive."], "structure": {"cell": {"a": 8.277}, "sites": [["Th", "2a", 0, 0, 0], ["Fe", "8c", 0.25, 0.25, 0.25], ["As", "24g", 0, 0.1556, 0.3435]], "relaxed_in": "r²SCAN", "before_relaxation": {"source": "a calculated one from the Alexandria database", "space_group": "Im-3", "cell": {"a": 8.336}, "sites": [["Th", "2a", 0, 0, 0], ["Fe", "8c", 0.25, 0.25, 0.25], ["As", "24g", 0, 0.1569, 0.3425]]}}, "values": {"formation_energy_eV_per_atom": -0.34, "energy_above_hull_meV_per_atom": 0, "cohesive_energy_eV_per_atom": 3.81, "band_gap_eV": 0.79, "gap_is_direct": false, "least_direct_gap_eV": 1.13, "density_g_per_cm3": 7.93, "volume_Å3_per_atom": 16.68, "magnetic_order": "none", "formation_energy_with_spin_orbit_eV_per_atom": -0.339, "band_gap_with_spin_orbit_eV": 0.79, "least_direct_gap_with_spin_orbit_eV": 1.11, "dimensions_of_bonding": 3, "is_polar": false, "nearest_neighbours_Å": {"Fe–As": 2.34, "Th–As": 3.12}, "neighbours": {"Th": "12 As at 3.12 Å [distorted ThAs₁₂ icosahedron]", "Fe": "6 As at 2.34 Å [FeAs₆ octahedron, angles 84 to 96°]", "As": "2 Fe at 2.34 Å, 2 As at 2.58 and 2.59 Å and 1 Th at 3.12 Å"}, "shortest_distances_of_other_pairs_Å": {"Th–Fe": 3.58}, "lowest_mixture_of_other_formulas": [{"formula": "FeAs2", "space_group": "Pnnm", "share_of_atoms": 0.706, "formation_energy_eV_per_atom": -0.134, "structure_is_from": "the Materials Project"}, {"formula": "ThAs2", "space_group": "Pnma", "share_of_atoms": 0.176, "formation_energy_eV_per_atom": -1.222, "structure_is_by_analogy": true}, {"formula": "As", "share_of_atoms": 0.118}], "energy_above_that_mixture_meV_per_atom": -30}, "notes_on_the_results": {"notes": ["Through its 12 As, Th shares faces with 8 Fe. Through its 6 As, Fe shares faces with 2 Th, and corners with 6 Fe (Fe–As–Fe 124°).", "The formation energy is relative to fcc Th, ferromagnetic bcc Fe and black As (not its usual form).", "The relaxed crystal is itself among the listed phases, one built by analogy with a form of CeFe₄As₁₂.", "No moments survive from a start with parallel spins.", "The band gap is indirect, from Γ to a point near k = (0.46, 0, 0). The least direct gap lies at a point near k = (0.25, 0, 0). Here k is in the reciprocal axes of the conventional cell.", "At its size, the gap in r²SCAN is typically 20 to 40% too narrow, by our tests, and can be under half the real one."]}, "run_times": {"relaxation_and_ground_state": ["The learned potential PET-OMat, first guess at the structure, which DFT may not use (17 atoms): 10 s on 4 vCPUs (AMD EPYC).", "Our DFT code, r²SCAN single point, 3 runs (17 atoms): from 6 s (4×4×4 k-mesh) to 11 s (6×6×6 k-mesh) on 4 vCPUs (Intel Xeon), summing to 28 s.", "Our DFT code, r²SCAN relaxation (17 atoms, 4×4×4 k-mesh, 5 steps): 10 s on 4 vCPUs (Intel Xeon).", "Our DFT code, r²SCAN single point with band energies (17 atoms, 5×5×5 k-mesh, bands at 36 k-points): 6 s on 16 vCPUs (Intel Xeon).", "Our DFT code, r²SCAN single point with band energies (17 atoms, 5×5×5 k-mesh, bands at 22 k-points): 11 s on 4 vCPUs (Intel Xeon).", "Our DFT code, r²SCAN+SOC single point with band energies (17 atoms, 4×4×4 k-mesh, bands at 11 k-points): 18 s on 16 vCPUs (Intel Xeon).", "Together these used 10 vCPU-minutes."]}}